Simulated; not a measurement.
{"formula": "YNi3ZnAl", "space_group": "P2/m", "property": "orbital make-up of the electronic states", "method": {"name": "r²SCAN, with Löwdin's projections of the states", "program": "our DFT code", "known_error": "In our tests on 61 crystals, our DFT code and VASP agreed within 0.05 eV on a centre and 1 point on a share nine times in ten, but another choice of orbitals often changes a share by 10 to 60% of itself, and typically moves a centre by 0.1 eV, or by 0.3 for an early metal's d and 0.7 for a metal's p."}, "notes": ["Our DFT code projects the states on free atoms' orbitals, made orthogonal by Löwdin's method, and our own script averages over energy, so counts and shares are approximate.", "A shell's centre is the mean energy of the middle 80% of its filled states, over all its element's atoms, and its marks are the means around their 10% and 90% points. Its count includes its share of the bonds, so a formally empty shell has one too.", "In our tests against measurement (in arXiv:1505.05245 and arXiv:2007.11150), r²SCAN put the d states of Zn and Cd 1.6 to 3.2 eV too high.", "Energies are from the Fermi level, and states are counted down to −12 eV, or −17 for Y 4d, Zn 3d and Al 3p. A shell may have gaps between its marks, so its centre is a mean and needn't be a level. Weight in a distant band can pull a mark far out, and the centre too.", "Densities of states are of both spins, and are converged to about 5%, except beside narrow peaks and in dips. Those at the Fermi level are averaged over about 0.1 eV, so beside a steep edge they take in its tail.", "The rest of the states lies in shells that aren't named, such as most elements' outer s, or in no orbital, as between the atoms. Most metals' empty p shells aren't projected on, so their neighbours' counts and shares take in part of that weight.", "The d shell of Y is wide enough to take in part of the neighbours' states, so its weight in the filled states and at the Fermi level can be too high."], "values": {"filled_shells": {"Y 4d": {"electrons_per_atom": 2.3, "centre_eV": -2.58, "lower_mark_eV": -6.0, "upper_mark_eV": -0.4}, "Ni 3d": {"electrons_per_atom": 8.9, "centre_eV": -1.89, "lower_mark_eV": -3.2, "upper_mark_eV": -0.8}, "Zn 3d": {"electrons_per_atom": 9.9, "centre_eV": -7.53, "lower_mark_eV": -7.8, "upper_mark_eV": -7.2}, "Al 3p": {"electrons_per_atom": 2.7, "centre_eV": -3.55, "lower_mark_eV": -6.6, "upper_mark_eV": -0.9}}, "states_at_the_fermi_level_per_eV_per_atom": 0.58, "mean_states_per_eV_per_atom_in_ranges_from_the_fermi_level": {"−1.5 to 0 eV": 1.28, "−0.3 to 0 eV": 0.65, "0 to 0.3 eV": 0.71, "0 to 1.5 eV": 0.51}, "shares_at_the_fermi_level_percent": {"Ni 3d": 45, "Y 4d": 20, "Al 3p": 13, "Zn 3d": 1, "the rest": 20}, "states_at_the_fermi_level_per_eV_per_atom_of_its_element": {"Y 4d": 0.71, "Ni 3d": 0.52, "Zn 3d": 0.019, "Al 3p": 0.46}}, "structure": {"cell": {"a": 4.917, "b": 4.013, "c": 5.029, "beta": 118.62}, "sites": [["Y", "1a", 0, 0, 0], ["Ni", "1h", 0.5, 0.5, 0.5], ["Ni", "2m", 0.3265, 0, 0.6571], ["Zn", "1e", 0.5, 0.5, 0], ["Al", "1f", 0, 0.5, 0.5]], "relaxed_in": "r²SCAN", "starting_structure": "a calculated one, made by putting other elements into a structure from the Materials Project or the Crystallography Open Database and relaxing it with the learned potential PET-OMat"}, "ground_state": {"method": "r²SCAN", "program": "our DFT code", "energy_above_hull_meV_per_atom": 17, "magnetic_order": "none"}, "notes_on_the_results": {"notes": ["Within 1.5 eV of the Fermi level the density of states, per eV and atom and averaged over about 0.1 eV, is highest (3.17) at −0.95 eV. It stays above half of that from −1.18 to −0.83 eV. Within 1.5 eV of the Fermi level it is lowest (0.34) at the upper end of that range."]}, "run_times": {"this_property": ["Our DFT code, r²SCAN single point with density of states (6 atoms, 576 k-points, 3,600-point k-mesh for the density of states): 28 s on 16 vCPUs (AMD EPYC)."]}}